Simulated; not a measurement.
{"series": "The ions of TaCl₅₋ₙ(OiPr)ₙ, in the gas", "what_changes": "the number of Cl ligands that OiPr replaces, n", "about": "These values are gathered from the members' own records, and the series may have further members that aren't given here. A pair of members is compared in the methods that have both. The methods disagree on it if two put it in opposite orders, each by more than any stated margin, and it's otherwise too close to tell if one is within that margin. Signs are counted likewise. A percentage is null where the mean size is within the margin. Agreement between methods doesn't show that they're right.", "quantities": [{"quantity": "the vertical ionisation energy, in eV", "methods_and_checks": ["Single points in PySCF, in a triple-zeta basis with diffuse functions (quadruple zeta for CCSD(T)), on ωB97X-D3(BJ) structures, with a shared spin–orbit shift and, unless the value is vertical, zero-point energy. A member may never have been made. The check that follows covers only the members that are marked as within it. On 24 measured vertical ionisation energies of transition metals' compounds (d⁰ and d¹⁰ halides and oxides, metallocenes and two carbonyls), ωB97M-V is off by a mean of 0.22 eV (2.3%), which passes the limit of 5% that was set beforehand, as do its trends."], "members": [{"member": "TaCl5", "ωB97M-V": 11.37, "PBE0-D3(BJ)": 10.91, "r²SCAN-D4": 10.59, "B2GP-PLYP-D3(BJ)": 11.3, "CCSD(T)": 11.32}, {"member": "TaCl4(OiPr)", "ωB97M-V": 10.79, "PBE0-D3(BJ)": 10.27, "r²SCAN-D4": 9.96, "B2GP-PLYP-D3(BJ)": 10.7}, {"member": "TaCl3(OiPr)2", "ωB97M-V": 10.39, "PBE0-D3(BJ)": 9.94, "r²SCAN-D4": 9.56, "B2GP-PLYP-D3(BJ)": 10.29}], "agreement": {"margin": 0.05, "all methods": {"on_each_member's_sign": {"agree": 3, "disagree": 0}, "on_each_pair's_order": {"agree": 3, "disagree": 0}}, "PBE0-D3(BJ) against ωB97M-V": {"on_each_member's_sign": {"agree": 3, "disagree": 0}, "on_each_pair's_order": {"agree": 3, "disagree": 0}, "mean_difference": -0.477, "mean_absolute_difference_as_percent_of_the_mean_size": 4.4, "mean_absolute_difference_in_changes_between_members_as_percent_of_their_mean_size": 7.1}, "r²SCAN-D4 against ωB97M-V": {"on_each_member's_sign": {"agree": 3, "disagree": 0}, "on_each_pair's_order": {"agree": 3, "disagree": 0}, "mean_difference": -0.813, "mean_absolute_difference_as_percent_of_the_mean_size": 7.5, "mean_absolute_difference_in_changes_between_members_as_percent_of_their_mean_size": 5.1}, "B2GP-PLYP-D3(BJ) against ωB97M-V": {"on_each_member's_sign": {"agree": 3, "disagree": 0}, "on_each_pair's_order": {"agree": 3, "disagree": 0}, "mean_difference": -0.0867, "mean_absolute_difference_as_percent_of_the_mean_size": 0.8, "mean_absolute_difference_in_changes_between_members_as_percent_of_their_mean_size": 3.1}}}, {"quantity": "the adiabatic ionisation energy, in eV", "methods_and_checks": ["Single points in PySCF, in a triple-zeta basis with diffuse functions (quadruple zeta for CCSD(T)), on ωB97X-D3(BJ) structures, with a shared spin–orbit shift and, unless the value is vertical, zero-point energy. A member may never have been made. Each ion has the lowest form that any start reached. Other isomers weren't searched for, and may lie lower. The check that follows covers only the members that are marked as within it. On 23 measured adiabatic ionisation energies of transition metals' compounds (small oxides, carbonyls, Cp compounds and three monofluorides), ωB97M-V is off by a mean of 0.22 eV (2.9%), which passes the limit of 5% that was set beforehand, as do its trends."], "members": [{"member": "TaCl5", "ωB97M-V": 10.29, "PBE0-D3(BJ)": 10.12, "r²SCAN-D4": 10.08, "B2GP-PLYP-D3(BJ)": 10.24, "CCSD(T)": 10.32}, {"member": "TaCl4(OiPr)", "ωB97M-V": 9.64, "PBE0-D3(BJ)": 9.46, "r²SCAN-D4": 9.41, "B2GP-PLYP-D3(BJ)": 9.57}, {"member": "TaCl3(OiPr)2", "ωB97M-V": 9.18, "PBE0-D3(BJ)": 8.97, "r²SCAN-D4": 8.92, "B2GP-PLYP-D3(BJ)": 9.08}], "agreement": {"margin": 0.05, "all methods": {"on_each_member's_sign": {"agree": 3, "disagree": 0}, "on_each_pair's_order": {"agree": 3, "disagree": 0}}, "PBE0-D3(BJ) against ωB97M-V": {"on_each_member's_sign": {"agree": 3, "disagree": 0}, "on_each_pair's_order": {"agree": 3, "disagree": 0}, "mean_difference": -0.187, "mean_absolute_difference_as_percent_of_the_mean_size": 1.9, "mean_absolute_difference_in_changes_between_members_as_percent_of_their_mean_size": 3.6}, "r²SCAN-D4 against ωB97M-V": {"on_each_member's_sign": {"agree": 3, "disagree": 0}, "on_each_pair's_order": {"agree": 3, "disagree": 0}, "mean_difference": -0.233, "mean_absolute_difference_as_percent_of_the_mean_size": 2.4, "mean_absolute_difference_in_changes_between_members_as_percent_of_their_mean_size": 4.5}, "B2GP-PLYP-D3(BJ) against ωB97M-V": {"on_each_member's_sign": {"agree": 3, "disagree": 0}, "on_each_pair's_order": {"agree": 3, "disagree": 0}, "mean_difference": -0.0733, "mean_absolute_difference_as_percent_of_the_mean_size": 0.8, "mean_absolute_difference_in_changes_between_members_as_percent_of_their_mean_size": 4.5}}}, {"quantity": "the adiabatic electron affinity, in eV", "methods_and_checks": ["Single points in PySCF, in a triple-zeta basis with diffuse functions (quadruple zeta for CCSD(T)), on ωB97X-D3(BJ) structures, with a shared spin–orbit shift and, unless the value is vertical, zero-point energy. A member may never have been made. Each ion has the lowest form that any start reached. Other isomers weren't searched for, and may lie lower. The check that follows covers only the members that are marked as within it. On 36 measured adiabatic electron affinities of transition metals' compounds (mostly oxides and carbonyls, with only two halides), ωB97M-V is off by a mean of 0.20 eV (9.8%), which passes the limit of 12% that was set beforehand, as do its trends."], "members": [{"member": "TaCl5", "ωB97M-V": 2.74, "PBE0-D3(BJ)": 2.5, "r²SCAN-D4": 2.35, "B2GP-PLYP-D3(BJ)": 2.47, "CCSD(T)": 2.59}, {"member": "TaCl4(OiPr)", "ωB97M-V": 2.23, "PBE0-D3(BJ)": 1.99, "r²SCAN-D4": 1.85, "B2GP-PLYP-D3(BJ)": 1.94}, {"member": "TaCl3(OiPr)2", "ωB97M-V": 1.66, "PBE0-D3(BJ)": 1.44, "r²SCAN-D4": 1.31, "B2GP-PLYP-D3(BJ)": 1.37}], "agreement": {"margin": 0.05, "all methods": {"on_each_member's_sign": {"agree": 3, "disagree": 0}, "on_each_pair's_order": {"agree": 3, "disagree": 0}}, "PBE0-D3(BJ) against ωB97M-V": {"on_each_member's_sign": {"agree": 3, "disagree": 0}, "on_each_pair's_order": {"agree": 3, "disagree": 0}, "mean_difference": -0.233, "mean_absolute_difference_as_percent_of_the_mean_size": 10.6, "mean_absolute_difference_in_changes_between_members_as_percent_of_their_mean_size": 1.9}, "r²SCAN-D4 against ωB97M-V": {"on_each_member's_sign": {"agree": 3, "disagree": 0}, "on_each_pair's_order": {"agree": 3, "disagree": 0}, "mean_difference": -0.373, "mean_absolute_difference_as_percent_of_the_mean_size": 16.9, "mean_absolute_difference_in_changes_between_members_as_percent_of_their_mean_size": 3.7}, "B2GP-PLYP-D3(BJ) against ωB97M-V": {"on_each_member's_sign": {"agree": 3, "disagree": 0}, "on_each_pair's_order": {"agree": 3, "disagree": 0}, "mean_difference": -0.283, "mean_absolute_difference_as_percent_of_the_mean_size": 12.8, "mean_absolute_difference_in_changes_between_members_as_percent_of_their_mean_size": 1.9}}}, {"quantity": "the peak of the total cross section for ionisation by electrons, in Å²", "methods_and_checks": ["The binary-encounter-Bethe (BEB) model, on PySCF's Hartree–Fock orbitals with its threshold moved to DFT's ionisation energy, or on G₀W₀'s levels from ωB97X-D3(BJ). Both have core potentials beyond Ne. On 1 measured peak cross section of a transition metal's compound, BEB on Hartree–Fock's levels is off by 0.30 Å² (2.0%), but that is too few to judge."], "members": [{"member": "TaCl5", "BEB on Hartree–Fock's levels": 18.2, "BEB on G₀W₀'s levels": 21.0}, {"member": "TaCl4(OiPr)", "BEB on Hartree–Fock's levels": 24.0, "BEB on G₀W₀'s levels": 28.0}, {"member": "TaCl3(OiPr)2", "BEB on Hartree–Fock's levels": 30.2, "BEB on G₀W₀'s levels": 35.2}], "agreement": {"BEB on G₀W₀'s levels against BEB on Hartree–Fock's levels": {"on_each_member's_sign": {"agree": 3, "disagree": 0}, "on_each_pair's_order": {"agree": 3, "disagree": 0}, "mean_difference": 3.93, "mean_absolute_difference_as_percent_of_the_mean_size": 16.3, "mean_absolute_difference_in_changes_between_members_as_percent_of_their_mean_size": 18.3}}}, {"quantity": "the mean static electronic polarisability, in Å³", "methods_and_checks": ["ωB97M-V without its VV10 term, in PySCF, with all electrons in x2c-TZVPPall and diffuse functions. The polarisability is the electronic part alone, from the dipole in small static fields. The check that follows covers only the members that are marked as within it. On 16 measured polarisabilities (of hydrides, halides, three metallocenes and OsO4), ωB97M-V is off by a mean of 0.31 Å³ (3.6%), which passes the limit of 6% that was set beforehand, as do its trends."], "members": [{"member": "TaCl5", "ωB97M-V": 17.2}, {"member": "TaCl4(OiPr)", "ωB97M-V": 21.4}, {"member": "TaCl3(OiPr)2", "ωB97M-V": 25.5}]}]}